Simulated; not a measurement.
{"formula": "AmCm(PO4)2", "space_group": "I-4m2", "property": "magnetic ground state among collinear orders", "method": {"name": "r²SCAN", "program": "dft", "known_error": "On compounds of Ce, Yb and the actinides in our tests, it told rightly whether a magnet has a net moment or is an antiferromagnet in 29 of 41, and gave moments to 30 of 43 that have no magnetic order."}, "notes": ["The moments are spins alone, and a site's is that within a sphere whose radius is about 0.4 of its atom's shortest bond.", "The values with spin–orbit coupling rest on a further run, with no atom moved and the spins started along c. All the others leave it out.", "Nearly all the compounds of Am and Cm from which the hull is built are copies of like elements' compounds, so a missing competing phase is likelier than usual.", "A partly filled 5f shell has several states in r²SCAN, and a calculation can end in one that is up to 0.1 eV per atom above the lowest, with another gap and another ranking of the magnetic orders. In our tests against measurement, r²SCAN bound trivalent americium too weakly, by about 0.8 eV for each Am atom, and tetravalent by 0.4. So it can make americium divalent where it really isn't.", "The moments on americium are the spins alone, without the orbital moment. In trivalent americium, the usual kind, the orbital moment cancels the spin, so americium may really have no moment.", "r²SCAN puts the filled 5f levels of americium too high and the empty ones too low, so the real gap may be much wider than r²SCAN's, as it was by 1.5 to 2 eV in our tests of three dioxides.", "The ground state's two gaps alone don't show whether spin–orbit coupling has inverted the bands.", "With spin–orbit coupling a gap in r²SCAN is usually too narrow, unless the bands are inverted, so it needn't be nearer the real one than the gap without."], "caution": "Some of these results are doubtful; see the notes after them.", "values": {"magnetic_order": "ferrimagnetic", "kind_of_order_is_decided_in_this_method": true, "net_moment_μB_per_formula_unit": 1.0, "magnetisation_T": 0.075, "site_moments_μB": {"Am": -5.49, "Cm": 6.49}, "with_spin_orbit": {"sizes_of_spin_moments_μB": {"Am": 5.31, "Cm": 6.31}, "net_spin_moment_μB_per_formula_unit": 1.0}, "without_it_on_the_same_k_points": {"sizes_of_spin_moments_μB": {"Am": 5.49, "Cm": 6.49}, "net_spin_moment_μB_per_formula_unit": 1.0}, "list_of_orders_from_another_structure_or_filling": [{"order": "the ground state's order (spins opposed in all of the Am–Cm pairs at 3.86 Å and all at 3.88 Å)", "energy_meV_per_magnetic_atom": -9.0}, {"order": "spins opposed in none of the Am–Cm pairs at 3.86 Å and all at 3.88 Å", "energy_meV_per_magnetic_atom": -6.0}, {"order": "spins opposed in none of the Am–Cm pairs at 3.86 Å and half at 3.88 Å", "energy_meV_per_magnetic_atom": -3.1}, {"order": "spins opposed in all of the Am–Cm pairs at 3.86 Å and none at 3.88 Å", "energy_meV_per_magnetic_atom": -2.6}, {"order": "parallel spins", "energy_meV_per_magnetic_atom": 0}]}, "structure": {"cell": {"a": 7.094, "c": 6.212}, "sites": [["Am", "2a", 0, 0, 0], ["Cm", "2c", 0, 0.5, 0.25], ["P", "2b", 0, 0, 0.5], ["P", "2d", 0, 0.5, 0.75], ["O", "8i", 0.1713, 0, 0.6532], ["O", "8i", 0.3289, 0, 0.0966]], "relaxed_in": "r²SCAN", "starting_structure": "a guess, made by putting other elements into another crystal's structure, with its cell estimated from like compounds, by learned potentials and a fit to DFT's volumes"}, "ground_state": {"method": "r²SCAN", "program": "dft", "energy_above_hull_meV_per_atom": 20}, "notes_on_the_results": {"notes": ["By their coarse meshes of k-points, the list's energies can be several meV off.", "The runs in the list of orders had another structure, spin state or filling of the orbitals than the ground state, so their energies don't measure the coupling of its spins.", "Spins are opposed in all of the Am–Cm pairs at 3.87 Å.", "This is the lowest state found from 19 collinear starts. The list's distances and energies, per Am or Cm atom, are from rougher runs with fewer k-points, on one structure close to the final one. With the two compared states relaxed and with the full k-points, this state lies 8.9 meV per Am or Cm atom below parallel spins. The list leaves out further states, from −1.0 up.", "Parallel spins gain 91 meV per Am or Cm atom on leaving the crystal's symmetry, under which the electrons share a degenerate level's orbitals equally. That comes from filling some of those orbitals rather than others, together with the distortion, and mostly from the filling if the atoms hardly move. The comparison of the orders allows for it.", "A distortion to a lower symmetry shifts atoms by up to 0.03 Å, which is averaged out in the structure that is given. Before that averaging, Am has 8 O at 2.40 to 2.50 Å."]}}